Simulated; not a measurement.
{"formula": "SrB2O4", "space_group": "Pbcn", "property": "relaxed structure and formation energy", "method": {"name": "r²SCAN", "program": "dft", "known_error": "On oxides and halides in our tests, it missed measured formation enthalpies by 0.07 eV per atom and volumes by 1% on average. Its competing phases and elements may have used any of our builds. Put on one zero, their energies agreed within 0.13 meV per atom in nine of ten, but about one magnetic run in fifty ended in another state."}, "notes": ["A learned potential took the relaxation's first steps, and DFT finished it. No distortion of lower symmetry was looked for, except any that an order of spins or orbitals brings, so the crystal may be unstable against one.", "The hull is built from a list of measured and predicted phases of these elements, in the same method. Most of those were relaxed by a learned potential and then loosely by DFT, which in a few left the potential's cell as it was.", "A label such as O1 counts that element's sites, in the structure's order.", "The formation energy is relative to fcc Sr (ferromagnetic in r²SCAN, unlike the real metal; the moments lower that metal by about 8 meV per Sr atom), α-rhombohedral B and O₂ molecules.", "A real form can lie above another if it is made at high pressure or temperature. DFT can also misrank two forms, as r²SCAN puts rutile above anatase, and hcp Co above bcc.", "The gap in r²SCAN is typically 20 to 30% too narrow, by our tests."], "caution": "Some of these results are doubtful; see the notes after them.", "values": {"formation_energy_eV_per_atom": -2.916, "energy_above_hull_meV_per_atom": 7, "cohesive_energy_eV_per_atom": 6.56, "band_gap_eV": 5.64, "gap_is_direct": false, "least_direct_gap_eV": 5.74, "density_g_per_cm3": 3.34, "volume_Å3_per_atom": 12.29, "magnetic_order": "none", "dimensions_of_bonding": 3, "is_polar": false, "nearest_neighbours_Å": {"B–O": 1.33, "Sr–O": 2.52}, "neighbours": {"Sr": "8 O at 2.52 to 2.73 Å", "B": "3 O (1 at 1.33, 1 at 1.39 and 1 at 1.41 Å)", "O1": "1 B at 1.33 Å and 3 Sr (1 at 2.52, 1 at 2.55 and 1 at 2.73 Å)", "O2": "2 B at 1.39 and 1.41 Å (132° apart) and 1 Sr at 2.67 Å"}, "shortest_distances_of_other_pairs_Å": {"Sr–Sr": 3.89}, "lowest_mixture_of_other_formulas": [{"formula": "SrB4O7", "space_group": "Pmn2_1", "share_of_atoms": 0.571, "formation_energy_eV_per_atom": -2.823, "structure_is_from": "the Materials Project"}, {"formula": "Sr2B2O5", "space_group": "P2_1/c", "share_of_atoms": 0.429, "formation_energy_eV_per_atom": -3.026, "structure_is_from": "the Materials Project"}], "energy_above_that_mixture_meV_per_atom": -6}, "measured": ["Measured at 293 K: a = 12.014 Å, b = 4.339 Å and c = 6.586 Å (Kim et al., Acta Crystallographica C, 1996; COD 2004652). The relaxed volume is 0.2% larger. In the measured cell, the relaxed fractional coordinates put every atom within 0.02 Å of its measured place.", "Measured: volume 12.26 Å³/atom (293 K, diffraction)."], "structure": {"cell": {"a": 12.033, "b": 4.343, "c": 6.583}, "sites": [["Sr", "4c", 0, 0.2382, 0.25], ["B", "8d", 0.1943, 0.3305, 0.6262], ["O", "8d", 0.091, 0.2364, 0.5944], ["O", "8d", 0.2112, 0.3503, 0.1471]], "relaxed_in": "r²SCAN", "before_relaxation": {"source": "a measured one from the Crystallography Open Database", "space_group": "Pbcn", "cell": {"a": 12.014, "b": 4.339, "c": 6.586}, "sites": [["Sr", "4c", 0, 0.2378, 0.25], ["B", "8d", 0.1942, 0.33, 0.6274], ["O", "8d", 0.0906, 0.2357, 0.5954], ["O", "8d", 0.2116, 0.3529, 0.1452]]}}, "notes_on_the_results": {"notes": ["Through its 8 O, Sr shares edges with 6 Sr and 2 B, and corners with 6 B. Through its 3 O, B shares an edge with 1 Sr, and corners with 3 Sr and 2 B (B–O–B 132°).", "The crystal lies 7 meV per atom above another structure of this formula, one built by analogy with a form of SrB₂S₄, in space group P2_1/c. That structure has a formation energy of −2.923 eV per atom and 10.1 Å³ per atom, and is listed with 28 atoms in its primitive cell. On its own mesh of k-points, that structure's gap is 7.0 eV in r²SCAN.", "The relaxed crystal is itself among the listed phases, one from the Materials Project, and the Materials Project or the COD lists a sample in its space group.", "No moments survive from a start with parallel spins.", "The band gap is indirect, from the zone-boundary point k = (0, 0.5, 0) to Γ. The least direct gap lies at Γ. Here k is in the reciprocal axes of the conventional cell."]}, "run_times": {"relaxation_and_ground_state": ["r²SCAN single point (28 atoms, 24 k-points, spin-polarised): 24 s on 4 vCPUs (AMD EPYC).", "r²SCAN single point (28 atoms, 126 k-points): 8 s on 16 vCPUs (AMD EPYC).", "r²SCAN relaxation (28 atoms, 24 k-points, 4 steps): 8 s on 16 vCPUs (AMD EPYC).", "r²SCAN single point with band energies (28 atoms, 24 k-points, bands at 68 k-points): 11 s on 16 vCPUs (AMD EPYC).", "r²SCAN single point with band energies (28 atoms, 24 k-points, bands at 18 k-points): 16 s on 4 vCPUs (AMD EPYC).", "Together these used 9.9 vCPU-minutes."]}}